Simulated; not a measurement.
{"formula": "Ca2AgGaN", "space_group": "P2_1/m", "property": "Bader charges", "method": {"name": "r²SCAN, with Bader's analysis of the density", "program": "our DFT code", "known_error": "In our tests on over 100 crystals, our DFT code's and VASP's mean charges of an element differed by 0.01 e in the median, and by about 0.3 e at most, in perchlorates, where our DFT code's match a calculation with all the electrons."}, "notes": ["Sites are numbered by element in the order of the structure's list, and are given only where an element's atoms differ by 0.05 e or more.", "A Bader charge is not an oxidation state: in a salt it's usually smaller, and in an alloy it also counts how the atoms share the space.", "Our own script averages the atoms' charges, and gives any maximum of the density on a bond between two like atoms of a non-metal or metalloid to those atoms.", "Electrons between the atoms, as in an electride, count as an atom's unless the density has a maximum there."], "structure": {"cell": {"a": 7.394, "b": 3.621, "c": 8.139, "beta": 115.34}, "sites": [["Ca", "2e", 0.1807, 0.25, 0.1615], ["Ca", "2e", 0.7344, 0.25, 0.1723], ["Ag", "2e", 0.4265, 0.25, 0.5999], ["Ga", "2e", 0.9169, 0.25, 0.5724], ["N", "2e", 0.0469, 0.25, 0.8357]], "relaxed_in": "r²SCAN", "starting_structure": "a calculated one from the Alexandria database"}, "values": {"mean_charges_e": {"Ca": 1.35, "Ag": -0.97, "Ga": 0.15, "N": -1.88}, "charges_of_unlike_sites_e": {"Ca1": 1.4, "Ca2": 1.31}, "mean_basin_volumes_Å3": {"Ca": 14.6, "Ag": 32.9, "Ga": 18.2, "N": 18.1}}, "ground_state": {"method": "r²SCAN", "program": "our DFT code", "energy_above_hull_meV_per_atom": 73, "magnetic_order": "none"}, "run_times": {"this_property": ["Our DFT code, r²SCAN single point with Bader charges (10 atoms, 420 k-points): 13 s on 16 vCPUs (AMD EPYC)."]}}